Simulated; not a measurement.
{"formula": "Dy5B2C5", "space_group": "P4/ncc", "property": "plasma frequency and Fermi velocity", "method": {"name": "r²SCAN", "program": "Our DFT code and BoltzTraP2 26.3.1", "known_error": "In our tests on 28 metals, its plasma frequencies missed the measured ones by 13% in the median and were mostly too high, most of all in the magnets Fe and FeSn, at 1.7 and 2.6 times the measured."}, "notes": ["BoltzTraP2 interpolated the bands from 531 irreducible k-points. The sums over the Fermi surface are at 300 K, without spin–orbit coupling. The plasma frequency is Drude's, unscreened. All electrons are taken to have one mean free path λ, which isn't calculated. Correlations that make electrons heavier are left out.", "The remaining notes are on the crystal's structure and ground state.", "Dy is calculated as trivalent, with its 4f electrons held in the core, so their moment and levels are left out. Its PAW file is pslibrary's, regenerated with an added f projector that was set by agreement with VASP."], "structure": {"origin_choice": 2, "cell": {"a": 8.138, "c": 10.721}, "sites": [["Dy", "4c", 0.25, 0.25, 0.1406], ["Dy", "16g", 0.0362, 0.6565, 0.1002], ["B", "8f", 0.0944, 0.9056, 0.25], ["C", "4c", 0.25, 0.25, 0.4012], ["C", "16g", 0.0521, 0.6482, 0.8755]], "relaxed_in": "r²SCAN", "starting_structure": "a calculated one from the Materials Project"}, "values": {"plasma_frequency_eV": 2.02, "rms_fermi_velocity_1e5_m_per_s": 2.82, "resistivity_times_mean_free_path_1e-16_ohm_m2": 36.9, "lowest_plasma_frequency_eV": 1.31, "highest_plasma_frequency_eV": 2.29, "resistivity_times_mean_free_path_along_best_axis_1e-16_ohm_m2": 29.4, "resistivity_times_mean_free_path_along_worst_axis_1e-16_ohm_m2": 75.2}, "ground_state": {"method": "r²SCAN", "program": "our DFT code", "energy_above_hull_meV_per_atom": 0, "magnetic_order_without_4f_moments": "none"}, "notes_on_the_results": {"notes": ["The plasma frequency is 2.29 eV in the ab plane and 1.31 along c, with a root mean square of 2.02. On their own k-mesh, these sums have 0.29 states per eV and atom at the Fermi level.", "The resistivity times λ is 29.4 × 10⁻¹⁶ Ω m² in the ab plane and 75.2 along c, with a harmonic mean of 36.9."]}, "run_times": {"this_property": ["Our DFT code, r²SCAN single point with band energies, 9 runs (48 atoms, 64 k-points): from 17 s (bands at 40 k-points) to 4.2 min (bands at 320 k-points) on 16 vCPUs, summing to 17 min.", "BoltzTraP2, band interpolation and Boltzmann transport, 5 runs (48 atoms, 10 bands): from 2 s (18 irreducible k-points) to 4 s (531 irreducible k-points) on 4 vCPUs (AMD EPYC), summing to 13 s.", "Together these used 4.7 vCPU-hours."]}}